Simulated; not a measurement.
{"material": "amorphous Al₇₈B₁₀Li₇Si₅ oxide", "nominal_atomic_percent": {"Al": 31.77, "B": 4.07, "Li": 2.85, "O": 59.27, "Si": 2.04}, "how_its_cells_were_made": "The learned potential PET-MAD-S 1.6 cooled 6 melts of about 99 atoms (starting temperature 3300 to 3700 K) at 90 to 100 K/ps, with its pressure corrected to DFT's, to 45% of their starting temperature, and then to 300 K in a few ps. VASP, in r²SCAN+rVV10 without spin, then relaxed each glass's atoms and volume at 0 K. Springs kept the hot anions from pairing. So fast a quench leaves more disorder than a real glass has, and the composition may really crystallise or unmix.", "cell": "Number 2 of 6. One cell's values scatter about the glass's.", "atoms_in_the_cell": {"Al": 31, "B": 4, "Li": 3, "O": 58, "Si": 2}, "structure": {"method": "A learned potential's quench, last relaxed in r²SCAN+rVV10 by our DFT code.", "cubic_cell_side_angstrom": 10.227, "positions_angstrom": {"Al": [[7.65, 2.6, 5.44], [8.43, 0.08, 3.09], [2.14, 7.85, 6.59], [0.5, 5.81, 1.54], [5.65, 8.62, 3.54], [6.07, 5.02, 9.48], [6.86, 0.71, 7.65], [3.44, 4.97, 6.26], [7.67, 7.95, 5.25], [7.09, 2.15, 0.38], [8.27, 5.33, 6.02], [9.83, 2.72, 3.94], [8.62, 6.79, 0.11], [3.91, 7.07, 1.2], [10.0, 2.92, 1.03], [1.11, 5.98, 4.56], [5.44, 2.97, 3.17], [2.74, 4.43, 0.84], [9.22, 2.42, 8.35], [4.67, 2.03, 5.64], [7.17, 7.69, 8.21], [1.31, 7.91, 9.46], [5.25, 9.07, 6.7], [0.45, 9.07, 4.63], [2.24, 2.84, 4.61], [4.2, 6.7, 8.58], [5.86, 5.86, 3.96], [8.33, 4.93, 3.05], [1.07, 0.83, 9.42], [8.39, 10.12, 9.96], [0.95, 10.14, 1.73]], "B": [[3.63, 9.68, 2.49], [4.52, 2.21, 1.04], [5.6, 4.6, 6.63], [1.92, 3.57, 8.58]], "Li": [[2.52, 1.88, 2.08], [9.72, 9.3, 7.11], [3.75, 9.81, 9.96]], "O": [[8.63, 5.85, 1.54], [1.86, 4.24, 7.34], [8.69, 1.39, 4.29], [0.79, 1.47, 0.89], [2.33, 0.42, 8.29], [2.88, 4.0, 9.39], [1.07, 10.09, 5.91], [10.11, 9.59, 3.0], [0.58, 2.91, 5.58], [9.22, 8.64, 5.37], [5.83, 8.21, 5.27], [5.34, 8.02, 8.18], [0.01, 5.61, 5.92], [8.03, 1.86, 7.04], [3.8, 1.3, 0.44], [0.91, 8.09, 7.79], [3.92, 2.71, 4.05], [6.91, 4.19, 6.41], [7.41, 6.14, 9.26], [0.94, 4.21, 0.92], [9.35, 4.03, 7.53], [6.17, 3.4, 9.87], [0.19, 6.83, 0.1], [7.21, 9.28, 7.25], [8.28, 0.58, 1.36], [7.62, 6.25, 4.36], [2.49, 6.02, 1.63], [5.04, 5.45, 5.46], [6.94, 0.78, 9.4], [8.65, 3.95, 4.74], [0.94, 2.6, 8.75], [5.11, 7.03, 2.86], [3.89, 8.82, 1.44], [0.11, 5.7, 3.23], [1.59, 7.65, 4.88], [7.36, 8.99, 3.47], [4.83, 6.04, 0.04], [5.32, 0.7, 6.76], [2.4, 0.0, 2.66], [8.73, 2.78, 10.03], [4.57, 9.94, 3.43], [5.31, 5.34, 7.88], [3.39, 9.17, 6.48], [9.03, 3.33, 2.42], [8.2, 8.41, 9.68], [4.54, 3.54, 6.63], [1.07, 9.42, 0.14], [1.2, 2.47, 3.27], [3.95, 3.39, 1.6], [2.92, 1.63, 5.92], [6.42, 4.45, 3.05], [5.8, 1.97, 1.7], [6.17, 2.18, 4.65], [2.34, 4.74, 4.88], [3.0, 7.52, 9.63], [3.14, 6.51, 7.08], [9.6, 0.6, 8.8], [7.81, 6.87, 6.77]], "Si": [[0.4, 4.17, 6.58], [2.41, 0.3, 6.69]]}}, "density": {"method": "The volume that VASP's r²SCAN+rVV10 gave after the learned potential's quench.", "known_error": "It was 4% from the measured density (root mean square) in 45 oxide glasses and dense films.", "g_per_cm3": 2.93}, "thermal_conductivity": {"method": "Calculated by the harmonic theory of Allen and Feldman, in r²SCAN+rVV10 without spin, by our plane-wave PAW DFT code. That relaxed the cell's atoms again at its volume, to 0.003 eV/Å, and found its force constants by perturbation theory, at 500 eV and Γ. They were interpolated to 4×4×4 wavevectors, with the long-ranged forces of the Born charges. A mode's diffusivity sums its couplings to the others by the heat flux, and we gave that sum's delta function a Gaussian's standard deviation of 1.6 meV, which is four spacings of the lower half of the modes. The modes have Bose–Einstein statistics, and the structure is frozen at every temperature. Anharmonicity, the long free paths of sound waves, any electrons' heat and a film's interfaces are left out.", "known_error": "It usually reads low, and it failed its check on films. For about 55 bulk oxide glasses at room temperature, it gave a median 0.8 of the measured value, and 0.65 to 1.1 for eight in ten. About a quarter of those were measured as diffusivities, which we multiplied by our own heat capacities. For 19 oxide and nitride films the median was 0.8 too, but that range was 0.5 to 1.6, and it predicted the changes between one laboratory's films no better than assuming none. In–Zn and In–Ga–Zn oxides read 0.45 to 0.75, and no oxide of Hf or Zr could be checked. Other temperatures are nearly unchecked, and the cold values can be much lower still, as Si₃N₄'s was at 100 K.", "at_300_k_w_per_m_k": 1.35, "along_x_y_and_z_at_300_k_w_per_m_k": [1.43, 1.3, 1.31], "by_temperature_w_per_m_k": {"100 K": 0.536, "150 K": 0.833, "200 K": 1.06, "250 K": 1.23, "300 K": 1.35, "400 K": 1.51, "500 K": 1.6, "600 K": 1.66}}, "dielectric_response": {"method": "Perturbation theory in r²SCAN+rVV10 by our DFT code, on a shifted 2×2×2 mesh, with the ions' part from the harmonic modes at Γ. One soft mode can dominate that part in a cell.", "known_error": "These weren't themselves checked against measurements. In 356 oxide cells both constants were a median 2% above those of a method in VASP, whose static constant erred by about 25% against measured oxides. That one was 1.6 to 1.8 times too high for five of nine films with much La or Zr, and only 0.4 to 0.6 of the four highest measured constants, those of Nb₂O₅, SrTa₂O₆, LaLuO₃ and a bismuth borate.", "electronic_dielectric_constant": 2.68, "static_dielectric_constant": 7.99, "mean_born_charges_e": {"Al": 2.74, "B": 2.21, "Li": 1.09, "O": -1.78, "Si": 3.11}}, "run_times": ["r²SCAN+rVV10 relaxation, perturbation theory with a field and Allen–Feldman sums in our DFT code (98 atoms): 337 s on 16 vCPUs (AMD EPYC)."]}